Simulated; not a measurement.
{"formula": "I", "space_group": "Cmce", "property": "an insulator's gap by self-consistent GW, with excitons in the screening", "method": {"name": "QSGW with the vertex, starting from the crystal as relaxed in r²SCAN+rVV10", "program": "Our DFT code; VASP 6.6.1", "in_general": "Quasiparticle self-consistent GW, with a vertex that adds the attraction between electrons and holes to its screening, and so removes most of plain QSGW's excess. A like method missed measured gaps by 0.3 eV on average over 101 crystals (Großmann and colleagues, 2025). Spin–orbit coupling and phonons, which both narrow gaps, are left out. Our DFT code calculates the first step and VASP the further cycles. Our own scripts extrapolate the first step in plane waves and k-points, add the cycles' change, corrected for their coarse mesh, and interpolate onto denser bands."}, "values": {"band_gap_by_QSGW_with_the_vertex_in_eV": null, "least_direct_gap_by_QSGW_with_the_vertex_in_eV": null}, "structure": {"cell": {"a": 7.337, "b": 4.545, "c": 9.757}, "sites": [["I", "8f", 0, 0.1622, 0.1207]], "relaxed_in": "r²SCAN+rVV10", "starting_structure": "a measured one from the Crystallography Open Database"}, "notes_on_the_results": {"notes": ["QSGW with the vertex: no result. With the vertex the cycles or their screening don't settle, or the gap closes, on the k-meshes that we allow. It counts as no value, but in a run on 12 k-points, with no correction, the gap in successive cycles was 2.27, 2.18, 2.14, 2.12, 2.11, 2.11 eV. In the last three the vertex multiplied ε∞ by 1.68, 1.60, 1.68, which is too much or too unsteady, as where an exciton collapses.", "Plain QSGW, by VASP on top of our DFT code's G₀W₀ and without spin–orbit coupling or phonons, does give a gap. Between the two edge states HSE06 gives a gap of 1.65 eV, one step of GW from it gives 2.19 and QSGW gives 2.44. The last figure's numerical error is about ±0.14 eV. Spin–orbit coupling on I can narrow the gap by tenths of an eV or more where its p or d states form a band edge, above all a degenerate one."]}, "run_times": {"this_calculation": ["Our DFT code, G₀W₀@HSE06 quasiparticle energies with their ground state, 2 runs (4 atoms, 403 bands, 100 eV screening cutoff): 13 min (108 k-points) and 13 min (72 k-points) on 16 vCPUs (AMD EPYC).", "Our DFT code, G₀W₀@r²SCAN quasiparticle energies with their ground state, 4 runs (4 atoms, 4 k-points): from 16 s (403 bands, 100 eV screening cutoff) to 7.1 min (1,583 bands, 260 eV screening cutoff) on 4 vCPUs (Intel Xeon), summing to 9.3 min.", "Our DFT code, r²SCAN+rVV10 single point with band energies (4 atoms, 60 k-points, bands at 33 k-points): 7 s on 4 vCPUs (AMD EPYC)."]}}